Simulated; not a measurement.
{"formula": "TaNb3Ru2", "space_group": "Cmmm", "property": "relaxed structure and formation energy", "method": {"name": "r²SCAN", "program": "dft", "known_error": "On alloys and other crystals with few anions or none in our tests, it missed measured formation enthalpies by 0.05 eV per atom and volumes by 1.5% on average. Its competing phases and elements may have used any of our builds. Put on one zero, their energies agreed within 0.13 meV per atom in nine of ten, but about one magnetic run in fifty ended in another state."}, "notes": ["A learned potential took the relaxation's first steps, and DFT finished it. No distortion of lower symmetry was looked for, except any that an order of spins or orbitals brings, so the crystal may be unstable against one.", "The values with spin–orbit coupling rest on a further run, with no atom moved. All the others leave it out.", "The hull is built from a list of measured and predicted phases of these elements, in the same method. Most of those were relaxed by a learned potential and then loosely by DFT, which in a few left the potential's cell as it was.", "In our tests the cohesive energies of 22 transition metals missed by 0.4 eV per atom on average, and a compound carries its elements' errors in proportion.", "The states at the Fermi level are averaged over about 0.1 eV.", "A label such as Nb1 counts that element's sites, in the structure's order.", "The formation energy is relative to bcc Ta, bcc Nb and hcp Ru.", "Our list of phases has no other structure of this formula, so none was compared."], "structure": {"cell": {"a": 4.526, "b": 13.673, "c": 3.184}, "sites": [["Ta", "2a", 0, 0, 0], ["Nb", "2c", 0.5, 0, 0.5], ["Nb", "4j", 0, 0.1681, 0.5], ["Ru", "4i", 0, 0.3306, 0]], "relaxed_in": "r²SCAN", "before_relaxation": {"source": "a calculated one from the Alexandria database", "space_group": "Cmmm", "cell": {"a": 4.548, "b": 13.721, "c": 3.215}, "sites": [["Ta", "2a", 0, 0, 0], ["Nb", "2c", 0.5, 0, 0.5], ["Nb", "4j", 0, 0.1677, 0.5], ["Ru", "4i", 0, 0.3305, 0]]}}, "values": {"formation_energy_eV_per_atom": -0.249, "energy_above_hull_meV_per_atom": 62, "cohesive_energy_eV_per_atom": 6.89, "band_gap_eV": 0.0, "states_at_fermi_level_per_eV_per_atom": 0.45, "unenhanced_sommerfeld_coefficient_mJ_per_K2_per_mol_of_atoms": 1.05, "density_g_per_cm3": 11.16, "volume_Å3_per_atom": 16.42, "magnetic_order": "none", "formation_energy_with_spin_orbit_eV_per_atom": -0.251, "band_gap_with_spin_orbit_eV": 0.0, "states_at_fermi_level_with_spin_orbit_per_eV_per_atom": 0.45, "dimensions_of_bonding": 3, "is_polar": false, "nearest_neighbours_Å": {"Nb–Ru": 2.73, "Ta–Nb": 2.77}, "neighbours": {"Ta": "8 Nb (4 at 2.77 and 4 at 2.80 Å), 2 Ta at 3.18 Å and 4 Ru at 3.24 Å", "Nb1": "4 Ta at 2.77 Å, 4 Ru at 2.81 Å and 6 Nb (2 at 3.18 and 4 at 3.23 Å)", "Nb2": "6 Ru (2 at 2.73 and 4 at 2.77 Å), 2 Ta at 2.80 Å and 6 Nb (4 at 3.18 and 2 at 3.23 Å)", "Ru": "8 Nb (2 at 2.73, 4 at 2.77 and 2 at 2.81 Å), 4 Ru (2 at 3.16 and 2 at 3.18 Å) and 2 Ta at 3.24 Å"}, "lowest_mixture_of_other_formulas": [{"formula": "Nb2Ru", "space_group": "P-3m1", "share_of_atoms": 0.5, "formation_energy_eV_per_atom": -0.275, "structure_is_from": "OQMD"}, {"formula": "TaNbRu", "space_group": "P3m1", "share_of_atoms": 0.5, "formation_energy_eV_per_atom": -0.347, "structure_is_from": "OQMD"}], "energy_above_that_mixture_meV_per_atom": 62}, "notes_on_the_results": {"notes": ["No lower state came from starting with parallel or opposed spins."]}, "run_times": {"relaxation_and_ground_state": ["The learned potential PET-MAD, first guess at the structure, which DFT may not use (6 atoms): 9 s on 4 vCPUs (Intel Xeon).", "r²SCAN single point, 11 runs: from 6 s (6 atoms, 320 k-points, light settings) to 33 s (12 atoms, 160 k-points, spin-polarised, light settings) on 4 vCPUs (AMD EPYC), summing to 2.6 min.", "r²SCAN single point (12 atoms, 168 k-points, spin-polarised, light settings): 9 s on 16 vCPUs (AMD EPYC).", "r²SCAN relaxation (6 atoms, 384 k-points, 6 steps): 19 s on 4 vCPUs (AMD EPYC).", "r²SCAN relaxation (6 atoms, 936 k-points, 5 steps): 12 s on 16 vCPUs (AMD EPYC).", "r²SCAN single point with band energies (6 atoms, 432 k-points, bands at 359 k-points): 6 s on 16 vCPUs (AMD EPYC).", "r²SCAN single point with density of states (6 atoms, 243 k-points, 1,944-point k-mesh for the density of states): 12 s on 4 vCPUs (AMD EPYC).", "r²SCAN+SOC single point with density of states (6 atoms, 243 k-points, 1,944-point k-mesh for the density of states): 22 s on 16 vCPUs (AMD EPYC).", "Together these used 26 vCPU-minutes."]}}